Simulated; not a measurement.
{"formula": "ScInSe2", "space_group": "R3m", "property": "Seebeck coefficient against doping and temperature", "of": {"carriers": "holes"}, "method": {"name": "Boltzmann equation at a constant relaxation time, on r²SCAN's bands with spin–orbit coupling and without rVV10", "program": "The DFT code and BoltzTraP2 26.3.1", "known_error": "In our tests on six undoped semimetals at 300 K, it had the wrong sign in four, and missed the measured coefficients by 9 to 177 μV/K. In later tests with the DFT code on ScAs and WSi₂, whose bands overlap by over 1 eV, it had the right signs, and missed their small coefficients by up to 7 μV/K. In our tests on 18 doped crystals with gaps under 1 eV in r²SCAN, it missed 76 measured coefficients by 24 μV/K in the median, and nine in ten by under 100."}, "notes": ["BoltzTraP2 interpolated the bands from 262 k-points that symmetry leaves distinct, and misses further points near the edges by about 1 meV.", "Each mass is that of one parabolic band with as many holes and the same conductivity or Seebeck coefficient. Those are of the holes alone, and count the undoped crystal's own among them.", "The values without an axis are for grains of all orientations side by side.", "While one sign of carrier conducts, the coefficient depends on how the relaxation time changes with energy, and not on its length. The second set of values has scattering in proportion to the density of states, which in doped crystals missed measurements by more, nearly always falling short, and sometimes had the wrong sign.", "Doping only moves the Fermi level in the static crystal's bands, which is crude at 10²¹ per cm³. Phonon drag and polarons are left out, and whether the crystal can be so doped or so heated isn't calculated."], "caution": "Some of these results are doubtful; see the notes after them.", "values": {"net_doping_per_cm3": [1e+18, 1e+19, 1e+20, 1e+21], "seebeck_coefficient_microvolt_per_K": {"300 K": [28, 127, 41, null], "600 K": [-3, 46, 78, null], "900 K": [3, 22, 94, null]}, "seebeck_coefficient_with_scattering_by_density_of_states_microvolt_per_K": {"300 K": [153, 104, 19, null], "600 K": [118, 112, 42, null], "900 K": [104, 101, 61, null]}, "seebeck_coefficient_by_axis_microvolt_per_K": {"a": {"300 K": [-49, 118, 45, null], "600 K": [-72, -9, 84, null], "900 K": [-63, -38, 92, null]}, "c": {"300 K": [83, 132, 39, null], "600 K": [53, 86, 74, null], "900 K": [59, 71, 95, null]}}, "conductivity_over_relaxation_time_1e18_per_ohm_m_s": {"300 K": [0.58, 1.2, 9.6, null], "600 K": [2.5, 2.7, 9.4, null], "900 K": [5.3, 5.4, 9.7, null]}, "conductivity_over_relaxation_time_by_axis_1e18_per_ohm_m_s": {"a": {"300 K": [0.36, 0.66, 5.5, null], "600 K": [1.7, 1.7, 5.5, null], "900 K": [3.6, 3.6, 5.9, null]}, "c": {"300 K": [1.0, 2.4, 18, null], "600 K": [4.2, 4.8, 17, null], "900 K": [8.5, 8.9, 17, null]}}, "undoped_seebeck_coefficient_microvolt_per_K": {"300 K": -7, "600 K": -9, "900 K": 1}, "undoped_seebeck_coefficient_with_scattering_by_density_of_states_microvolt_per_K": {"300 K": 155, "600 K": 118, "900 K": 104}, "undoped_seebeck_coefficient_by_axis_microvolt_per_K": {"a": {"300 K": -90, "600 K": -80, "900 K": -66}, "c": {"300 K": 57, "600 K": 48, "900 K": 58}}, "undoped_conductivity_over_relaxation_time_1e18_per_ohm_m_s": {"300 K": 0.56, "600 K": 2.5, "900 K": 5.3}, "undoped_conductivity_over_relaxation_time_by_axis_1e18_per_ohm_m_s": {"a": {"300 K": 0.36, "600 K": 1.7, "900 K": 3.6}, "c": {"300 K": 0.95, "600 K": 4.2, "900 K": 8.5}}, "undoped_carriers_of_each_sign_per_cm3": {"300 K": 2.9e+18, "600 K": 1.5e+19, "900 K": 3.6e+19}, "fermi_level_below_the_valence_band_top_eV": {"300 K": [0.0, 0.05, 0.25, null], "600 K": [0.04, 0.06, 0.24, null], "900 K": [0.08, 0.09, 0.23, null]}, "conductivity_mass_in_electron_masses": {"300 K": [0.24, 0.24, 0.29, null], "600 K": [0.26, 0.27, 0.3, null], "900 K": [0.29, 0.29, 0.32, null]}, "seebeck_mass_in_electron_masses": {"300 K": [0.28, 0.28, 0.29, null], "600 K": [0.29, 0.29, 0.3, null], "900 K": [0.3, 0.3, 0.3, null]}, "highest_power_factor_over_relaxation_time_1e10_W_per_m_K2_s": {"300 K": 2.4, "600 K": 5.8, "900 K": 9.8}, "doping_at_that_power_factor_per_cm3": {"300 K": 2e+19, "600 K": 8e+19, "900 K": 2e+20}, "seebeck_coefficient_at_that_power_factor_microvolt_per_K": {"300 K": 102, "600 K": 87, "900 K": 81}, "with_a_coefficient_of_at_least_100_microvolt_per_K": {"highest_power_factor_over_relaxation_time_1e10_W_per_m_K2_s": {"600 K": 5.3}, "doping_at_that_power_factor_per_cm3": {"600 K": 5e+19}, "seebeck_coefficient_at_that_power_factor_microvolt_per_K": {"600 K": 100}}, "gap_of_these_bands_eV": 0.06}, "structure": {"cell": {"a": 3.869, "c": 23.192}, "sites": [["Sc", "3a", 0, 0, 0], ["In", "3a", 0, 0, 0.168], ["Se", "3a", 0, 0, 0.3999], ["Se", "3a", 0, 0, 0.6007]], "relaxed_in": "r²SCAN+rVV10", "starting_structure": "a calculated one from the Alexandria database"}, "ground_state": {"method": "r²SCAN+rVV10", "program": "dft", "energy_above_hull_meV_per_atom": 46, "magnetic_order": "none"}, "notes_on_the_results": {"notes": ["The undoped crystal's own electrons and holes change the coefficient by 10 μV/K or more up to 10¹⁹ per cm³ at 300 K, up to 10¹⁹ at 600 K and up to 10²⁰ at 900 K, and the second set's often at heavier doping and lower temperature too. Those values, of which some even have their sign reversed, hang on the gap, and on giving electrons and holes the same relaxation time. r²SCAN usually makes a gap too narrow. HSE06 gives these bands a gap of 0.36 eV.", "The bands have a gap of 0.06 eV, against a gap of 0.09 eV without spin–orbit coupling. A narrow gap or an overlap can change much with the method, and these results with it.", "Within 0.3 eV of their top, the valence bands have maxima at the zone-boundary point k = (0, 0, 1.5) (one valley). Here k is in the reciprocal axes of the conventional cell. Valleys with a barrier of under 15 meV between them count as one.", "The undoped values hang on the gap, and the coefficient above all on the assumption that electrons and holes have the same relaxation time. At 300 and 600 K the two sets disagree even in its sign, so the bands alone don't settle it.", "A null Seebeck coefficient at one doping is where the Fermi level would lie over 0.5 eV beyond the gap, which wasn't calculated.", "The highest power factor is sought among the dopings of 10¹⁷ to 10²¹ per cm³ that give the coefficient the carriers' own sign, and leave the Fermi level within 0.5 eV of the gap. At 600 and 900 K its coefficient is under 100 μV/K in size, so the carriers' own conduction of heat would leave a poor thermoelectric.", "The remaining notes are on the crystal's structure and ground state.", "Another structure of this formula, one built by analogy with a form of TlScSe₂, in space group R-3m, lies 10 meV per atom below the crystal.", "In r²SCAN+rVV10, a gap as narrow as this crystal's is often half the real one, or less."]}, "run_times": {"this_property": ["r²SCAN single point, 3 runs (4 atoms): from 7 s (100 k-points) to 36 s (2,646 k-points) on 4 vCPUs (AMD EPYC), summing to 52 s.", "r²SCAN single point with band energies, 3 runs (4 atoms, 256 k-points): from 11 s (bands at 19 k-points) to 20 s (bands at 151 k-points) on 4 vCPUs (AMD EPYC), summing to 43 s.", "r²SCAN+SOC single point with band energies, 2 runs (4 atoms, 242 k-points): 33 s (bands at 34 k-points) and 35 s (bands at 50 k-points) on 4 vCPUs (AMD EPYC).", "r²SCAN+SOC single point with band energies, 2 runs (4 atoms, 242 k-points): 13 s (bands at 104 k-points) and 15 s (bands at 114 k-points) on 16 vCPUs (AMD EPYC).", "BoltzTraP2, band interpolation and Boltzmann transport (4 atoms, 8 bands, 262 irreducible k-points): 22 s on 4 vCPUs (AMD EPYC).", "BoltzTraP2, band interpolation and search for valleys (4 atoms, 8 bands, 262 irreducible k-points): 20 s on 4 vCPUs (AMD EPYC).", "Together these used 21 vCPU-minutes."]}}